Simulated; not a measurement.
{"formula": "CsSrPdF6", "space_group": "Imma", "property": "refractive index and optical absorption", "method": {"name": "r²SCAN by independent particles, moved to HSE06's gap, without excitons, local fields, phonons or spin–orbit coupling", "program": "dft", "known_error": "We have no test on magnets, and in our tests on 54 other crystals with direct gaps over 1.2 eV, it missed the refractive index measured below the gap by 3% on average."}, "notes": ["The onsets share the error of HSE06's gap. In our one test on a magnet of a 4d or 5d metal HSE06's gap was about 2 eV wider than the measured one, and in 44 magnetic insulators of 3d metals it missed by 0.7 eV on average.", "Coordinates of k are in the reciprocal axes of the conventional cell.", "The remaining notes are on the crystal's structure and ground state.", "r²SCAN can choose the wrong magnetic order, or give one to a crystal that really has none."], "caution": "Some of these results are doubtful; see the notes after them.", "structure": {"cell": {"a": 7.958, "b": 8.052, "c": 10.298}, "sites": [["Cs", "4e", 0, 0.25, 0.6545], ["Sr", "4c", 0.25, 0.25, 0.25], ["Pd", "4a", 0, 0, 0], ["F", "4e", 0, 0.25, 0.0754], ["F", "4e", 0, 0.25, 0.3717], ["F", "16j", 0.1745, 0.0249, 0.8672]], "relaxed_in": "r²SCAN", "starting_structure": "a calculated one from the Alexandria database"}, "values": {"refractive_index_at_long_wavelengths": 1.63, "electronic_permittivity": 2.67, "refractive_index_at_589_nm": 1.7, "refractive_index_at_589_nm_by_polarisation": {"along a": 1.61, "along b": 1.85, "along c": 1.62}, "birefringence_at_long_wavelengths": 0.125, "birefringence_at_589_nm": 0.241, "abbe_number": 9.4, "onset_of_direct_absorption_at_1_per_μm_eV": 3.26, "onset_above_band_gap_eV": 0.01, "onset_of_direct_absorption_at_10_per_μm_eV": 3.27, "direct_absorption_at_589_nm_per_μm": 0, "efficiency_of_an_ideal_solar_cell_0.5_μm_thick_by_direct_absorption_percent": 2.5}, "ground_state": {"method": "r²SCAN", "program": "dft", "energy_above_hull_meV_per_atom": 41, "magnetic_order": "antiferromagnetic"}, "notes_on_the_results": {"notes": ["Every transition is moved up by 1.75 eV, which makes the least direct gap 3.26 eV, as in HSE06. That is also its band gap, to within 0.02 eV.", "The transition across r²SCAN's least direct gap, at a point near k = (0.42, 0.5, 0.5), is weak: its Kane energy 2|p|²/m is 0.43 eV, as a mean over polarisations (0.00 along a, 1.3 along b and 0.01 along c). No transition at that point up to 3.0 eV higher has a mean Kane energy of 1 eV. But absorption is strong just above that gap, so the transition across the least direct gap doesn't describe the edge.", "Some polarisation reaches 1 per μm at 3.26 eV, and at 3.88 eV all of them do, a spread of 0.62 eV. By axis, it is first reached at 3.88 eV along a, 3.26 eV along b and 3.31 eV along c.", "Up to 10 eV, the mean ε₂, smoothed by 0.1 eV, has peaks of 3.6 at 3.4 eV, 0.26 at 4.6 eV, 3.1 at 7.0 eV and 2.4 at 7.6 eV.", "The shift exceeds the gap that it corrects, so the strength of the absorption near the edge is uncertain. Where that absorption is strong, the index is uncertain too, even at long wavelengths. In a magnet one shift for all transitions is crude, and those within an ion's own shell, which colour many such crystals, are missing.", "The remaining notes are on the crystal's structure and ground state.", "Without a U, the gap in r²SCAN of a compound with moments on an open d shell can be several times too narrow."]}, "run_times": {"this_property": ["HSE06 single point with band energies (18 atoms, 3×3×3 k-mesh, bands at 8 k-points, spin-polarised): 66 s on 16 vCPUs (Intel Xeon).", "r²SCAN single point with independent-particle optics (18 atoms, 5×5×5 k-mesh, 165 bands, k·p interpolation between the k-points, spin-polarised): 1.7 min on 16 vCPUs (Intel Xeon).", "r²SCAN single point with independent-particle optics (18 atoms, 5×5×5 k-mesh, 1 k-point for the optics, 49 empty bands, spin-polarised): 50 s on 16 vCPUs (Intel Xeon).", "Together these used 58 vCPU-minutes."]}}